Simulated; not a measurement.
{"material": "amorphous Al₅₀Si₅₀ oxynitride with 35% N", "nominal_atomic_percent": {"Al": 20.09, "N": 20.94, "O": 38.89, "Si": 20.09}, "how_its_cells_were_made": "The learned potential PET-MAD-S 1.6 cooled 6 melts of about 102 atoms (starting temperature 3800 to 4300 K) at 84 to 94 K/ps, with its pressure corrected to DFT's, to 45% of their starting temperature, and then to 300 K in a few ps. VASP, in r²SCAN+rVV10 without spin, then relaxed each glass's atoms and volume at 0 K. Springs kept the hot anions from pairing. So fast a quench leaves more disorder than a real glass has, and the composition may really crystallise or unmix.", "cells": 6, "density": {"method": "The volume that VASP's r²SCAN+rVV10 gave after the learned potential's quench.", "known_error": "It was 4% from the measured density (root mean square) in 45 oxide glasses and dense films.", "g_per_cm3": 2.91}, "thermal_conductivity": {"method": "Calculated by the harmonic theory of Allen and Feldman, in r²SCAN+rVV10 without spin, by our plane-wave PAW DFT code. That relaxed each cell's atoms again at its volume, to 0.003 eV/Å, and found its force constants by perturbation theory, at 500 eV and Γ. They were interpolated to 4×4×4 wavevectors, with the long-ranged forces of the Born charges. A mode's diffusivity sums its couplings to the others by the heat flux, and we gave that sum's delta function a Gaussian's standard deviation of 1.6 meV, which is four spacings of the lower half of the modes. The modes have Bose–Einstein statistics, and the structure is frozen at every temperature. Anharmonicity, the long free paths of sound waves, any electrons' heat and a film's interfaces are left out.", "known_error": "It usually reads low, and it failed its check on films. For about 55 bulk oxide glasses at room temperature, it gave a median 0.8 of the measured value, and 0.65 to 1.1 for eight in ten. About a quarter of those were measured as diffusivities, which we multiplied by our own heat capacities. For 19 oxide and nitride films the median was 0.8 too, but that range was 0.5 to 1.6, and it predicted the changes between one laboratory's films no better than assuming none. In–Zn and In–Ga–Zn oxides read 0.45 to 0.75, and no oxide of Hf or Zr could be checked. Other temperatures are nearly unchecked, and the cold values can be much lower still, as Si₃N₄'s was at 100 K.", "numerical_tests": "In tests on three to fourteen oxide cells each, other k-points, a higher cutoff or HSE06 moved the value at 300 K by under 2%. Twice the atoms moved Al₂O₃'s by 2%, and SiO₂'s by −1 ± 8%. VASP's force constants, with our own sum, agreed within 3% in two cells.", "cautions": ["Some of these results are doubtful; see the notes after them."], "at_300_k_w_per_m_k": 1.26, "its_standard_error_over_the_cells": 0.02, "by_cell_at_300_k_w_per_m_k": {"1": 1.26, "2": 1.25, "3": 1.34, "4": 1.25, "5": 1.21, "6": 1.25}, "thermal_diffusivity_at_300_k_mm2_per_s": 0.583, "by_temperature_w_per_m_k": {"100 K": 0.505, "150 K": 0.785, "200 K": 0.993, "250 K": 1.15, "300 K": 1.26, "400 K": 1.41, "500 K": 1.5, "600 K": 1.56}, "notes_on_the_results": {"cautions": ["In cells 3, 4 and 6, halving or doubling the Gaussian changes the value at 100 K by 10 to 11%."]}}, "minimum_thermal_conductivity": {"method": "Cahill and Pohl's formula, for comparison, with the speeds of sound from Voigt's averages of VASP's r²SCAN+rVV10 elastic constants. For those a learned potential proposed how the ions follow a strain.", "known_error": "For about 75 oxides and nitrides, the value at 300 K was a median 1.0 times the measured one, and 0.7 to 1.6 for eight in ten. Such cells' Young's moduli average about a fifth under the measured ones, so the speeds are probably a tenth low.", "longitudinal_and_transverse_speeds_km_per_s": [8.23, 4.65], "at_300_k_w_per_m_k": 1.4, "at_high_temperature_w_per_m_k": 1.9}, "thermodynamics": {"method": "Our harmonic sums over the same r²SCAN+rVV10 modes of our DFT code, at constant volume.", "known_error": "They weren't checked against measurements. They leave out anharmonicity, expansion, the glass transition and the configurational entropy.", "heat_capacity_j_per_g_k": {"100 K": 0.214, "150 K": 0.376, "200 K": 0.52, "250 K": 0.642, "300 K": 0.743, "400 K": 0.89, "500 K": 0.986, "600 K": 1.05}, "vibrational_entropy_at_300_k_j_per_k_and_mole_of_atoms": 12.3, "zero_point_energy_mev_per_atom": 100.0}, "vibrations": {"method": "Our sums over the same harmonic r²SCAN+rVV10 modes and Allen–Feldman diffusivities of our DFT code, with the cells pooled. A participation ratio is 1 where all atoms share a mode's energy equally.", "known_error": "They weren't checked against measurements. In four cells of various glasses, VASP's wavenumbers agreed within about 5 cm⁻¹ (root mean square). So small a cell describes the lowest band poorly, and overstates a localised mode's participation ratio.", "columns": ["per cent of the modes", "their mean diffusivity in mm²/s", "per cent of the conductivity at 300 K", "their mean participation ratio at Γ", "per cent of the infrared intensity at Γ, by the Born charges of every cell"], "by_wavenumber_per_cm": {"0 to 100": [2.2, 1.452, 9.0, 0.27, 0.2], "100 to 200": [10.1, 0.818, 22.5, 0.47, 1.3], "200 to 300": [13.4, 0.7, 23.7, 0.47, 2.6], "300 to 400": [13.9, 0.606, 19.1, 0.48, 5.9], "400 to 500": [11.3, 0.468, 10.5, 0.47, 7.9], "500 to 600": [9.5, 0.398, 6.2, 0.4, 8.7], "600 to 700": [9.1, 0.325, 4.0, 0.35, 11.2], "700 to 800": [8.4, 0.239, 2.2, 0.28, 14.8], "800 to 900": [6.8, 0.215, 1.2, 0.2, 15.6], "900 to 1000": [5.6, 0.188, 0.7, 0.14, 13.0], "1000 to 1100": [6.2, 0.224, 0.7, 0.14, 13.0], "1100 to 1200": [2.9, 0.233, 0.2, 0.08, 5.1], "1200 to 1300": [0.5, 0.074, 0.0, 0.03, 0.7]}}, "dielectric_response": {"method": "Perturbation theory in r²SCAN+rVV10 by our DFT code, on a shifted 2×2×2 mesh, with the ions' part from the harmonic modes at Γ. One soft mode can dominate that part in a cell, so these are medians over every cell.", "known_error": "These weren't themselves checked against measurements. In 356 oxide cells both constants were a median 2% above those of a method in VASP, whose static constant erred by about 25% against measured oxides. That one was 1.6 to 1.8 times too high for five of nine films with much La or Zr, and only 0.4 to 0.6 of the four highest measured constants, those of Nb₂O₅, SrTa₂O₆, LaLuO₃ and a bismuth borate.", "electronic_dielectric_constant": 3.1, "static_dielectric_constant": 7.93, "mean_born_charges_e": {"Al": 2.77, "N": -2.2, "O": -1.88, "Si": 3.17}}, "run_times": ["r²SCAN+rVV10 relaxation, perturbation theory with a field and Allen–Feldman sums in our DFT code, 6 runs (100 to 102 atoms): 234 to 404 s each on 16 vCPUs (AMD EPYC)."]}